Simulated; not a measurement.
{"formula": "EuGa2Se4", "space_group": "Fddd", "property": "a calculation that gave no result", "of": "relaxed structure and ground state", "method": {"name": "BEEF-vdW", "program": "VASP 6.6.1", "in_general": "The crystal is relaxed with density functional theory in VASP, a plane-wave PAW code, using BEEF-vdW, a nonlocal van der Waals functional that was trained on molecules, solids and surfaces, with spin. DFT starts from a learned potential's guess (PET-MAD or PET-OMat) where that lies near the starting structure, and from the starting structure too where the guess goes far. A few collinear magnetic orders are tried wherever a moment survives, and the relaxation keeps the starting symmetry unless such an order lowers it. All this is at 0 K, for perfectly ordered crystals, without zero-point energy, spin–orbit coupling or a Hubbard U. VASP gives the energies, forces and stresses, and our own optimiser moves the atoms and the cell, with the stress corrected for the finite cutoff."}, "notes": ["Its times may leave out other runs that it had begun."], "structure": {"relaxed_in": null, "starting_structure": "a measured one from the Crystallography Open Database", "before_relaxation": {"space_group": "Fddd", "origin_choice": 2, "cell": {"a": 12.736, "b": 21.336, "c": 21.579}, "sites": [["Eu", "8a", 0.125, 0.125, 0.125], ["Eu", "8b", 0.125, 0.125, 0.625], ["Eu", "16g", 0.125, 0.125, 0.3731], ["Ga", "32h", 0.0842, 0.3044, 0.2498], ["Ga", "32h", 0.1233, 0.2614, 0.7506], ["Se", "32h", 0.0012, 0.2502, 0.3352], ["Se", "32h", 0.0014, 0.2502, 0.665], ["Se", "32h", 0.0008, 0.3432, 0.4986], ["Se", "32h", 0.0148, 0.0813, 0.751]]}}, "notes_on_the_results": {"notes": ["It was stopped before it finished."]}, "run_times": {"this_calculation": ["The learned potential PET-OMat, first guess at the structure, which DFT may not use (56 atoms): 11 s on 4 vCPUs (AMD EPYC).", "VASP, BEEF-vdW single point, 12 runs (56 atoms, spin-polarised): from 12 min (9 k-points, light settings) to 63 min (24 k-points) on 32 vCPUs, summing to 6.1 h.", "The learned potential PET-OMat, finite-difference Hessian to precondition DFT's relaxation (56 atoms): 15 s on 4 vCPUs (AMD EPYC).", "VASP, BEEF-vdW relaxation (56 atoms, 2×2×2 k-mesh, spin-polarised, 4 steps): 3.0 h on 32 vCPUs (Intel Xeon).", "VASP, BEEF-vdW single point with band energies, unfinished (56 atoms, 16 k-points, spin-polarised): 10 h on 32 vCPUs (AMD EPYC).", "Together these used 613 vCPU-hours."]}}